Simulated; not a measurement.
{"material": "amorphous Al₂Ti₂O₇ on InAs", "family": "amorphous insulators on silicon, germanium and other cubic channels", "design": {"channel": "InAs", "host": "Ti", "guest": "Al", "share": 0.5, "nitrogen": 0}, "what": "one cell of amorphous Al₂Ti₂O₇", "formula": "Al20Ti20O70", "method": "Quenched from the melt with the learned potential PET-MAD, which also gave the vibrations, and relaxed with its cell in r²SCAN (our DFT code). The gap with vibrations is from one snapshot, so its difference from the gap at rest is noisy. A gap is at Γ. It passes over one filled level for every 20 anions, and up to as many empty ones that are spread over fewer than ten atoms. The optical permittivity is from r²SCAN in VASP.", "check_against_measurements": {"summary": "This method failed its check, against internal photoemission from one group on 12 channels and photoemission from seven groups on silicon. Between channels, a change in the insulator's conduction edge over the channel's valence edge was 0.68 eV off (root mean square), where 0.5 was allowed and predicting no change gives 0.70. A change of insulator was 0.69 eV off for electrons, against 0.64, and 0.87 for holes, against 0.92. Without silica, both were about twice as far off as predicting no change. Against internal photoemission, the conduction edges of insulators other than silica lay 0.5 eV too low on silicon, on average, and 0.5 eV too high on germanium. Barriers for holes were 0.7 eV too high on average, and Al₂O₃'s and HfO₂'s on silicon 0.9 to 2.3 eV too high. Nine of the alloy channels weren't compared, SiGe among them. The channel's gap, which the barrier for electrons subtracts, is unchecked, as are the density, the permittivity and the bonds.", "properties": {}}, "caveats": ["By our own rule, a cell is partly crystallised if its cations' strongest Bragg peak is over half a perfect crystal's. Glassy ones have 0.15 to 0.4 of it, and some lie between.", "The hybrid's gaps of these glasses can miss those of real films by about 2 eV either way. Silica's is 9.9 eV against a measured 8.9 (Afanas'ev and Stesmans, 2000)."], "quench_ps": 13.8, "partly_crystallised": false, "density_g_cm3": 3.192, "optical_permittivity_zz": 3.682, "gap_ev": {"r2scan": 3.487, "hse06": 4.737, "dielectric_dependent_pbe0": 5.729, "dielectric_dependent_pbe0_with_vibrations": 5.547}, "cations": {"Al": {"anions_around": 4.65, "median_bond_angstrom": 1.82}, "Ti": {"anions_around": 5.3, "median_bond_angstrom": 1.901}}, "largest_force_left_ev_angstrom": 0.045, "structure_from_learned_potential": {"lattice_angstrom": [[11.147, 0.0, 0.0], [0.0, 11.147, 0.0], [0.0, 0.0, 11.147]], "sites_fractional": [["O", 0.0424, 0.7639, 0.77], ["Ti", 0.7727, 0.9365, 0.1063], ["O", 0.5348, 0.0263, 0.2658], ["O", 0.4696, 0.6709, 0.8469], ["O", 0.2515, 0.7141, 0.8875], ["Ti", 0.684, 0.6677, 0.078], ["Ti", 0.0306, 0.0414, 0.0375], ["Ti", 0.5475, 0.8623, 0.2932], ["Ti", 0.3177, 0.3693, 0.0563], ["O", 0.8481, 0.9625, 0.4793], ["Al", 0.3449, 0.5747, 0.5529], ["O", 0.0967, 0.1248, 0.169], ["O", 0.1618, 0.3358, 0.0542], ["O", 0.9449, 0.5432, 0.917], ["O", 0.8226, 0.8752, 0.7131], ["O", 0.5122, 0.0942, 0.0188], ["Al", 0.9592, 0.5703, 0.0735], ["O", 0.5009, 0.6417, 0.5668], ["O", 0.0357, 0.3326, 0.6449], ["O", 0.0418, 0.6118, 0.209], ["Al", 0.3031, 0.8569, 0.1536], ["Al", 0.1253, 0.037, 0.5505], ["Al", 0.3142, 0.1895, 0.812], ["O", 0.7931, 0.3337, 0.5915], ["O", 0.7474, 0.0321, 0.9768], ["O", 0.1504, 0.8687, 0.2049], ["O", 0.3924, 0.494, 0.694], ["Al", 0.7607, 0.3968, 0.0785], ["O", 0.1475, 0.4791, 0.789], ["O", 0.696, 0.0793, 0.5813], ["Ti", 0.8036, 0.2044, 0.2458], ["Al", 0.1282, 0.7742, 0.6345], ["O", 0.5631, 0.6769, 0.3172], ["O", 0.1935, 0.1747, 0.5164], ["O", 0.7471, 0.7884, 0.9766], ["Ti", 0.9785, 0.4665, 0.7872], ["O", 0.6906, 0.1913, 0.3821], ["Al", 0.4377, 0.1066, 0.1677], ["O", 0.9895, 0.0733, 0.6309], ["O", 0.7775, 0.0301, 0.2506], ["Al", 0.8496, 0.7212, 0.6425], ["O", 0.9377, 0.9173, 0.1072], ["O", 0.4428, 0.3333, 0.3663], ["O", 0.3082, 0.019, 0.198], ["Ti", 0.2808, 0.5647, 0.8022], ["Al", 0.8373, 0.0161, 0.6412], ["Al", 0.9145, 0.6179, 0.3048], ["Al", 0.7152, 0.8303, 0.8248], ["O", 0.6153, 0.8859, 0.4381], ["O", 0.3441, 0.5813, 0.3886], ["O", 0.7061, 0.693, 0.7452], ["Ti", 0.5972, 0.3299, 0.4088], ["O", 0.9088, 0.5023, 0.4075], ["Al", 0.6165, 0.6374, 0.4581], ["Ti", 0.9991, 0.2048, 0.7437], ["O", 0.1578, 0.3533, 0.2892], ["O", 0.7004, 0.5242, 0.0106], ["O", 0.9795, 0.1017, 0.8969], ["O", 0.9234, 0.4147, 0.1135], ["O", 0.988, 0.7707, 0.5504], ["O", 0.8992, 0.5615, 0.6681], ["O", 0.0208, 0.7214, 0.0258], ["O", 0.3891, 0.2535, 0.1491], ["Ti", 0.5614, 0.6103, 0.73], ["Al", 0.0284, 0.7763, 0.177], ["O", 0.2585, 0.4278, 0.5141], ["O", 0.7074, 0.3382, 0.2155], ["O", 0.3908, 0.8135, 0.2817], ["O", 0.5775, 0.2309, 0.7772], ["O", 0.1893, 0.9129, 0.6108], ["Ti", 0.3025, 0.4155, 0.3431], ["O", 0.2391, 0.6591, 0.6363], ["Al", 0.3882, 0.6796, 0.9883], ["Ti", 0.4086, 0.6377, 0.2373], ["O", 0.3993, 0.8573, 0.0203], ["O", 0.9391, 0.2512, 0.3071], ["Ti", 0.0468, 0.303, 0.1824], ["O", 0.6084, 0.4594, 0.7353], ["O", 0.9187, 0.3176, 0.847], ["O", 0.6642, 0.8323, 0.1762], ["O", 0.3526, 0.479, 0.1923], ["Ti", 0.7028, 0.0244, 0.4228], ["O", 0.5138, 0.6511, 0.0945], ["O", 0.8881, 0.1845, 0.0885], ["Al", 0.6918, 0.2234, 0.6579], ["O", 0.8103, 0.1427, 0.7539], ["Ti", 0.4652, 0.9654, 0.9144], ["O", 0.2946, 0.6951, 0.1254], ["O", 0.3567, 0.0427, 0.8302], ["O", 0.5666, 0.2918, 0.5639], ["O", 0.5846, 0.9151, 0.8242], ["O", 0.6584, 0.4807, 0.4423], ["Ti", 0.2019, 0.3022, 0.6088], ["Al", 0.1624, 0.0162, 0.2652], ["Ti", 0.1103, 0.7904, 0.9082], ["Al", 0.5487, 0.2295, 0.9328], ["O", 0.1619, 0.1999, 0.7735], ["Al", 0.9673, 0.873, 0.4312], ["O", 0.9362, 0.7795, 0.3115], ["O", 0.0835, 0.9849, 0.401], ["O", 0.3542, 0.2693, 0.6824], ["O", 0.395, 0.2828, 0.9186], ["O", 0.7604, 0.6669, 0.5165], ["Ti", 0.8153, 0.4828, 0.5349], ["Al", 0.4915, 0.3532, 0.6957], ["O", 0.1387, 0.9432, 0.9693], ["O", 0.6942, 0.2807, 0.9812], ["Ti", 0.8213, 0.1734, 0.9292], ["O", 0.8214, 0.6262, 0.1712], ["O", 0.3367, 0.5145, 0.954]]}, "structure_after_r2scan": {"lattice_angstrom": [[10.972, -0.049, 0.658], [-0.049, 11.135, -0.09], [0.658, -0.09, 11.183]], "sites_fractional": [["O", 0.047, 0.7679, 0.7923], ["Ti", 0.7904, 0.9497, 0.1069], ["O", 0.5452, 0.0458, 0.2286], ["O", 0.4631, 0.6774, 0.8403], ["O", 0.2407, 0.7216, 0.9045], ["Ti", 0.6736, 0.6603, 0.0986], ["Ti", 0.0323, 0.0498, 0.0153], ["Ti", 0.5492, 0.895, 0.281], ["Ti", 0.3154, 0.3878, 0.0579], ["O", 0.8586, 0.9286, 0.4965], ["Al", 0.3535, 0.5841, 0.5575], ["O", 0.078, 0.1123, 0.1501], ["O", 0.1587, 0.3587, 0.1033], ["O", 0.9154, 0.559, 0.9254], ["O", 0.8397, 0.8735, 0.7268], ["O", 0.4988, 0.0884, 0.9907], ["Al", 0.9371, 0.5634, 0.0824], ["O", 0.509, 0.6526, 0.5486], ["O", 0.0473, 0.3463, 0.6421], ["O", 0.0368, 0.5556, 0.2175], ["Al", 0.3093, 0.87, 0.1584], ["Al", 0.1324, 0.0443, 0.5402], ["Al", 0.3049, 0.1925, 0.8031], ["O", 0.8055, 0.3156, 0.5941], ["O", 0.7401, 0.985, 0.9538], ["O", 0.1479, 0.8751, 0.1849], ["O", 0.402, 0.5078, 0.6995], ["Al", 0.7443, 0.3737, 0.0929], ["O", 0.1369, 0.4942, 0.8048], ["O", 0.7035, 0.0665, 0.5983], ["Ti", 0.8128, 0.1815, 0.257], ["Al", 0.1313, 0.7827, 0.6479], ["O", 0.5728, 0.6601, 0.2924], ["O", 0.2153, 0.1768, 0.509], ["O", 0.7269, 0.7409, 0.9637], ["Ti", 0.9631, 0.4856, 0.7908], ["O", 0.7002, 0.1658, 0.3969], ["Al", 0.4419, 0.1215, 0.1471], ["O", 0.9888, 0.0863, 0.6243], ["O", 0.8099, 0.0033, 0.2763], ["Al", 0.8491, 0.7227, 0.6292], ["O", 0.942, 0.9044, 0.0451], ["O", 0.4471, 0.3221, 0.3638], ["O", 0.3076, 0.0372, 0.1949], ["Ti", 0.2703, 0.5802, 0.8088], ["Al", 0.8438, 0.0098, 0.6499], ["Al", 0.8937, 0.619, 0.3309], ["Al", 0.715, 0.8323, 0.8373], ["O", 0.6011, 0.9004, 0.4287], ["O", 0.3432, 0.5946, 0.3965], ["O", 0.6991, 0.7119, 0.717], ["Ti", 0.6015, 0.3139, 0.4003], ["O", 0.9081, 0.4783, 0.4051], ["Al", 0.6282, 0.6262, 0.4297], ["Ti", 0.987, 0.2222, 0.7394], ["O", 0.1627, 0.37, 0.3346], ["O", 0.6748, 0.5044, 0.0606], ["O", 0.965, 0.1302, 0.8952], ["O", 0.9014, 0.4052, 0.1141], ["O", 0.0046, 0.7604, 0.5592], ["O", 0.8859, 0.5622, 0.6608], ["O", 0.0385, 0.6945, 0.056], ["O", 0.4449, 0.2763, 0.1082], ["Ti", 0.5577, 0.6269, 0.7083], ["Al", 0.1053, 0.7145, 0.1917], ["O", 0.2803, 0.4381, 0.5306], ["O", 0.698, 0.3025, 0.2327], ["O", 0.3983, 0.8259, 0.2739], ["O", 0.5724, 0.2671, 0.7885], ["O", 0.1867, 0.9185, 0.5986], ["Ti", 0.3123, 0.4219, 0.3589], ["O", 0.247, 0.6706, 0.6527], ["Al", 0.3779, 0.6885, 0.9895], ["Ti", 0.4119, 0.6428, 0.24], ["O", 0.3895, 0.8572, 0.0141], ["O", 0.9426, 0.2545, 0.3006], ["Ti", 0.0377, 0.3844, 0.2378], ["O", 0.6301, 0.4805, 0.6785], ["O", 0.901, 0.3395, 0.8369], ["O", 0.6739, 0.8405, 0.1709], ["O", 0.3605, 0.483, 0.2008], ["Ti", 0.7247, 0.0048, 0.4407], ["O", 0.4986, 0.6653, 0.0862], ["O", 0.8377, 0.1221, 0.0931], ["Al", 0.686, 0.2163, 0.6629], ["O", 0.7992, 0.1432, 0.7608], ["Ti", 0.4499, 0.9643, 0.8913], ["O", 0.2726, 0.6967, 0.1511], ["O", 0.3623, 0.0493, 0.8009], ["O", 0.5761, 0.2795, 0.5634], ["O", 0.583, 0.9107, 0.8098], ["O", 0.659, 0.4672, 0.433], ["Ti", 0.2129, 0.3006, 0.6094], ["Al", 0.1472, 0.0231, 0.246], ["Ti", 0.0905, 0.8017, 0.9333], ["Al", 0.5211, 0.2445, 0.9476], ["O", 0.155, 0.206, 0.7623], ["Al", 0.9956, 0.8574, 0.4351], ["O", 0.9948, 0.7484, 0.3225], ["O", 0.0908, 0.9876, 0.3965], ["O", 0.3599, 0.2828, 0.6822], ["O", 0.3572, 0.2804, 0.9208], ["O", 0.7793, 0.6682, 0.4694], ["Ti", 0.8041, 0.4638, 0.5462], ["Al", 0.4993, 0.3682, 0.6869], ["O", 0.1506, 0.9603, 0.9381], ["O", 0.6833, 0.2633, 0.9903], ["Ti", 0.7911, 0.1417, 0.9283], ["O", 0.8188, 0.6318, 0.1934], ["O", 0.3275, 0.5242, 0.9634]]}, "run_times": ["r²SCAN and HSE06 on the channel's crystal in our DFT code (8 atoms): 52 s on 16 vCPUs (AMD EPYC).", "melt, quench and vibrations of the glass with PET-MAD, 6 runs (110 atoms): 818 to 1,363 s each on 4 vCPUs (Intel Xeon).", "r²SCAN relaxation of the glass in our DFT code, 6 runs (110 atoms): 114 to 442 s each on 16 vCPUs (AMD EPYC, Intel Xeon).", "levels of the glass in our DFT code, once with HSE06 and twice with dielectric-dependent PBE0, 6 runs (110 atoms): 258 to 387 s each on 16 vCPUs (AMD EPYC, Intel Xeon).", "melt and quench of the insulator on the channel with PET-MAD, 10 runs (265 atoms): 647 to 1,801 s each on 16 vCPUs (AMD EPYC, Intel Xeon).", "r²SCAN relaxation of the stack in our DFT code, 10 runs (265 atoms): 311 to 1,133 s each on 16 vCPUs (AMD EPYC, Intel Xeon)."]}